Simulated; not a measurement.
{"formula": "TlCuPS3", "space_group": "P2_1/c", "property": "orbital make-up of the electronic states", "method": {"name": "r²SCAN, with Löwdin's projections of the states", "program": "our DFT code", "known_error": "In our tests on 61 crystals, our DFT code and VASP agreed within 0.05 eV on a centre and 1 point on a share nine times in ten, but another choice of orbitals often changes a share by 10 to 60% of itself, and typically moves a centre by 0.1 eV, or by 0.3 for an early metal's d and 0.7 for a metal's p."}, "notes": ["Our DFT code projects the states on free atoms' orbitals, made orthogonal by Löwdin's method, and our own script averages over energy, so counts and shares are approximate.", "A shell's centre is the mean energy of the middle 80% of its filled states, over all its element's atoms, and its marks are the means around their 10% and 90% points. Its count includes its share of the bonds, so a formally empty shell has one too.", "The shares of the highest filled and the lowest empty state are means over any states that are degenerate with them. Those within 0.3 eV can differ, since a flatter band nearby can outweigh that state.", "The rest of the states lies in shells that aren't named, such as most elements' outer s, or in no orbital, as between the atoms. Most metals' empty p shells aren't projected on, so their neighbours' counts and shares take in part of that weight.", "These states are calculated without spin–orbit coupling, which would split Tl 6p.", "The remaining notes are on the crystal's structure and ground state.", "r²SCAN puts Cu's and Ag's filled d levels too high, so such a compound's gap is typically 0.6 to 1.1 eV too narrow, and can close.", "With spin–orbit coupling a gap in r²SCAN is usually too narrow, so it needn't be nearer the real one than the gap without."], "structure": {"cell": {"a": 7.498, "b": 8.754, "c": 11.095, "beta": 130.9}, "sites": [["Tl", "4e", 0.1913, 0.0235, 0.2592], ["Cu", "4e", 0.4163, 0.1663, 0.7392], ["P", "4e", 0.4253, 0.606, 0.4259], ["S", "4e", 0.1887, 0.5299, 0.199], ["S", "4e", 0.282, 0.7244, 0.5038], ["S", "4e", 0.29, 0.222, 0.018]], "relaxed_in": "r²SCAN", "starting_structure": "a calculated one from the Materials Project"}, "values": {"filled_shells": {"Tl 6s": {"electrons_per_atom": 1.9, "centre_eV": -4.4, "lower_mark_eV": -5.8, "upper_mark_eV": -1.4}, "Tl 6p": {"electrons_per_atom": 0.9, "centre_eV": null, "lower_mark_eV": null, "upper_mark_eV": -0.7}, "Cu 3d": {"electrons_per_atom": 9.7, "centre_eV": -1.37, "lower_mark_eV": -3.0, "upper_mark_eV": -0.3}, "P 3p": {"electrons_per_atom": 2.9, "centre_eV": null, "lower_mark_eV": null, "upper_mark_eV": -2.6}, "S 3p": {"electrons_per_atom": 4.6, "centre_eV": -2.87, "lower_mark_eV": -6.3, "upper_mark_eV": -0.4}}, "shares_within_0.3_eV_of_the_valence_band_top_percent": {"Cu 3d": 47, "S 3p": 45, "P 3p": 2, "Tl 6p": 1, "Tl 6s": 1, "the rest": 4}, "shares_within_0.3_eV_of_the_conduction_band_bottom_percent": {"Tl 6p": 61, "S 3p": 11, "P 3p": 10, "Cu 3d": 1, "Tl 6s": 1, "the rest": 18}, "shares_of_the_highest_filled_state_percent": {"S 3p": 45, "Cu 3d": 45, "P 3p": 2, "Tl 6s": 2, "the rest": 5}, "shares_of_the_lowest_empty_state_percent": {"Tl 6p": 82, "S 3p": 4, "the rest": 13}}, "ground_state": {"method": "r²SCAN", "program": "our DFT code", "energy_above_hull_meV_per_atom": 0, "magnetic_order": "none"}, "notes_on_the_results": {"notes": ["Part of Tl 6p lies far down, among the s bands, which pull its lower mark down to −13.1 eV, and can pull its centre too, which comes out at −3.68 eV, so neither is given as a value.", "Part of P 3p lies far down, among the s bands, which pull its lower mark down to −13.4 eV, and can pull its centre too, which comes out at −7.30 eV, so neither is given as a value.", "Energies are from the valence-band top, and states are counted down to −12 eV, or −17 for Tl 6s, Tl 6p, P 3p and S 3p. A shell may have gaps between its marks, so its centre is a mean and needn't be a level. Weight in a distant band can pull a mark far out, and the centre too."]}, "run_times": {"this_property": ["Our DFT code, r²SCAN single point with density of states (24 atoms, 36 k-points, 392-point k-mesh for the density of states): 48 s on 16 vCPUs (AMD EPYC)."]}}